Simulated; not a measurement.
{"formula": "Cs2BaZnBi2", "space_group": "Pmc2_1", "property": "plasma frequency and Fermi velocity", "method": {"name": "r²SCAN+rVV10", "program": "The DFT code and BoltzTraP2 26.3.1", "known_error": "In our tests on 28 metals, its plasma frequencies missed the measured ones by 13% in the median and were mostly too high, most of all in the magnets Fe and FeSn, at 1.7 and 2.6 times the measured."}, "notes": ["BoltzTraP2 interpolated the bands from 1360 irreducible k-points. The sums over the Fermi surface are at 300 K, without spin–orbit coupling. The plasma frequency is Drude's, unscreened. All electrons are taken to have one mean free path λ, which isn't calculated. Correlations that make electrons heavier are left out."], "caution": "Some of these results are doubtful; see the notes after them.", "values": {"plasma_frequency_eV": 0.42, "rms_fermi_velocity_1e5_m_per_s": 3.33, "resistivity_times_mean_free_path_1e-16_ohm_m2": null, "lowest_plasma_frequency_eV": 0.27, "highest_plasma_frequency_eV": 0.61, "resistivity_times_mean_free_path_along_best_axis_1e-16_ohm_m2": 527, "resistivity_times_mean_free_path_along_worst_axis_1e-16_ohm_m2": null}, "structure": {"cell": {"a": 4.899, "b": 10.44, "c": 9.711}, "sites": [["Cs", "2a", 0, 0.1605, 0], ["Cs", "2b", 0.5, 0.0877, 0.3227], ["Ba", "2a", 0, 0.4825, 0.369], ["Zn", "2b", 0.5, 0.3374, 0.633], ["Bi", "2a", 0, 0.202, 0.615], ["Bi", "2b", 0.5, 0.4019, 0.1144]], "relaxed_in": "r²SCAN+rVV10", "starting_structure": "a calculated one from the Alexandria database"}, "ground_state": {"method": "r²SCAN+rVV10", "program": "dft", "energy_above_hull_meV_per_atom": 49, "magnetic_order": "none"}, "notes_on_the_results": {"notes": ["The plasma frequency is 0.61 eV along a, 0.29 along c and 0.27 along b, with a root mean square of 0.42. On their own k-mesh, these sums have 0.025 states per eV and atom at the Fermi level.", "The resistivity times λ is 527 × 10⁻¹⁶ Ω m² along a, 1700 along c and 2500 along b, with a harmonic mean of 1000. A product of over 999 isn't given as a value, since it is only rough, and the k-mesh's noise can make it far too low.", "In this method it has few carriers, whose number rests on a slight overlap of the bands, so these figures are only rough.", "The remaining notes are on the crystal's structure and ground state.", "The ground state's bands, in r²SCAN+rVV10, touch or overlap only slightly, and that functional can close a real gap."]}, "run_times": {"this_property": ["r²SCAN+rVV10 single point with band energies, 9 runs (12 atoms, 90 k-points): from 18 s (bands at 84 k-points) to 3.2 min (bands at 1,360 k-points) on 16 vCPUs, summing to 10 min.", "BoltzTraP2, band interpolation and Boltzmann transport, 5 runs (12 atoms): from 1 s (4 bands, 39 irreducible k-points) to 8 s (4 bands, 1,360 irreducible k-points) on 4 vCPUs (AMD EPYC), summing to 14 s.", "Together these used 2.7 vCPU-hours."]}}